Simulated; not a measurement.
{"formula": "C7H3NO6U", "space_group": "P2_1/c", "property": "magnetic ground state among collinear orders", "method": {"name": "r²SCAN+rVV10", "program": "dft", "known_error": "On compounds of Ce, Yb and the actinides in our tests, it told rightly whether a magnet has a net moment or is an antiferromagnet in 29 of 41, and gave moments to 30 of 43 that have no magnetic order. Its competing phases and elements may have used any of our builds. Put on one zero, their energies agreed within 0.13 meV per atom in nine of ten, but about one magnetic run in fifty ended in another state."}, "notes": ["The values leave out spin–orbit coupling.", "Where empty 5f levels set the gap, that in r²SCAN+rVV10 can be far narrower than a hybrid functional's, and we haven't tested it against measurement.", "With spin–orbit coupling a gap in r²SCAN+rVV10 is usually too narrow, so it needn't be nearer the real one than the gap without."], "caution": "Some of these results are doubtful; see the notes after them.", "values": {"magnetic_order": "none", "kind_of_order_is_decided_in_this_method": true, "net_moment_μB_per_formula_unit": 0.0}, "structure": {"cell": {"a": 6.387, "b": 15.485, "c": 10.752, "beta": 119.49}, "sites": [["U", "4e", 0.0907, 0.1641, 0.039], ["C", "4e", 0.0264, 0.537, 0.865], ["C", "4e", 0.0542, 0.6211, 0.9144], ["C", "4e", 0.2021, 0.0076, 0.7296], ["C", "4e", 0.3495, 0.1503, 0.7334], ["C", "4e", 0.3584, 0.5264, 0.6316], ["C", "4e", 0.3963, 0.0642, 0.7792], ["C", "4e", 0.4767, 0.7242, 0.7028], ["O", "4e", 0.0382, 0.125, 0.1761], ["O", "4e", 0.1484, 0.2066, 0.9058], ["O", "4e", 0.1789, 0.5639, 0.6264], ["O", "4e", 0.3033, 0.7184, 0.5776], ["O", "4e", 0.3474, 0.0456, 0.0741], ["O", "4e", 0.4735, 0.2082, 0.2234], ["N", "4e", 0.1299, 0.1765, 0.6336], ["H", "4e", 0.1801, 0.4944, 0.9023], ["H", "4e", 0.2268, 0.6461, 0.9943], ["H", "4e", 0.2332, 0.5588, 0.2656]], "relaxed_in": "r²SCAN+rVV10", "starting_structure": "a measured one from the Crystallography Open Database"}, "ground_state": {"method": "r²SCAN+rVV10", "program": "dft", "energy_above_hull_meV_per_atom": 199}, "notes_on_the_results": {"notes": ["No moments survive from a start with parallel spins.", "The ground state's band edges weren't searched for again with spin–orbit coupling, so its gap with that may be too wide."]}}